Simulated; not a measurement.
{"formula": "Ta2Mo2O11", "space_group": "R-3m", "property": "quasiparticle band gap", "method": {"name": "G₀W₀ from r²SCAN, without phonons or spin–orbit coupling, but for the values that name the coupling", "program": "dft", "known_error": "In our tests on 47 oxides of early transition metals, G₀W₀ from r²SCAN was nearly always too wide: by 0.3 eV on average against ten band gaps, and by 1.2 against 37 edges of absorption. With Ti, V or Cr that is probably partly because our basis is incomplete."}, "notes": ["For the gap with spin–orbit coupling, each band edge is moved as the coupling moves it in r²SCAN.", "Excitons absorb light below this gap: by some tens of meV in a covalent semiconductor, by up to several tenths of an eV in an oxide, and by 1 to 4 eV where molecular ions or separate groups, such as NO₂⁻ or VO₄³⁻, hold them.", "The DFT code gives the quasiparticle levels, and our own scripts extrapolate them in plane waves and k-points and interpolate them onto a denser mesh of k-points.", "Coordinates of k are in the reciprocal axes of the conventional cell."], "caution": "Some of these results are doubtful; see the notes after them.", "structure": {"cell": {"a": 5.639, "c": 24.921}, "sites": [["Ta", "6c", 0, 0, 0.127], ["Mo", "6c", 0, 0, 0.3842], ["O", "6c", 0, 0, 0.3159], ["O", "9d", 0.5, 0, 0.5], ["O", "18h", 0.1615, 0.8385, 0.0751]], "relaxed_in": "r²SCAN+rVV10", "starting_structure": "a calculated one from the Materials Project"}, "values": {"band_gap_eV": 4.56, "gap_type": "indirect, but nearly direct", "valence_top_at": "zone-boundary point k = (0, 0, 1.5)", "conduction_bottom_at": "Γ", "least_direct_gap_eV": 4.58, "least_direct_gap_at": "Γ", "numerical_error_eV": 0.07, "quasiparticle_weight_at_valence_top": 0.74, "quasiparticle_weight_at_conduction_bottom": 0.8, "gap_between_the_same_states_in_r²SCAN_eV": 3.11, "gap_between_the_same_states_with_bare_exchange_eV": 13.0, "band_gap_with_spin_orbit_eV": 4.43, "least_direct_gap_with_spin_orbit_eV": 4.45}, "ground_state": {"method": "r²SCAN+rVV10", "program": "dft", "energy_above_hull_meV_per_atom": 16, "band_gap_eV": 3.1, "band_gap_with_spin_orbit_eV": 2.98, "magnetic_order": "none"}, "notes_on_the_results": {"notes": ["G₀W₀ starts from r²SCAN without rVV10, whose gap on this structure is 3.11 eV.", "Other k-points, in another valley or along a flat band, lie so near an edge in energy that whether the gap is direct is too close to tell. Taken at face value, the valence band is 0.02 eV lower at Γ than at the zone-boundary point k = (0, 0, 1.5).", "In r²SCAN+rVV10 the valence-band top is at Γ, where G₀W₀'s band is too near its own top to tell which is higher.", "On 32 k-points, with the screening and the empty bands cut off at 100 eV, G₀W₀'s gap is an unconverged 4.31 eV. Extrapolating the mesh, from 16 and 32 points, changes that by −0.01 eV. Extrapolating the basis, by runs with harder PAW files and cutoffs of up to 260 eV on a coarser mesh, and by a remainder that is fitted to higher cutoffs in small cells, changes it by +0.26 eV. The numerical error is about ±0.07 eV, mostly from the basis."]}, "run_times": {"this_property": ["G₀W₀@r²SCAN quasiparticle energies with their ground state, 4 runs (15 atoms): from 12 s (4 k-points, 579 bands, 100 eV screening cutoff) to 47 s (4 k-points, 1,175 bands, 165 eV screening cutoff) on 4 vCPUs (AMD EPYC), summing to 1.8 min.", "G₀W₀@r²SCAN quasiparticle energies with their ground state, 2 runs (15 atoms): 26 s (32 k-points, 579 bands, 100 eV screening cutoff) and 42 s (4 k-points, 2,252 bands, 260 eV screening cutoff) on 16 vCPUs (AMD EPYC).", "r²SCAN single point, 2 runs (15 atoms): 3 s (49 k-points) and 11 s (196 k-points) on 4 vCPUs (AMD EPYC).", "r²SCAN single point with band energies, 2 runs (15 atoms, 49 k-points): 5 s (bands at 7 k-points) and 8 s (bands at 35 k-points) on 4 vCPUs (AMD EPYC).", "r²SCAN+SOC single point with band energies (15 atoms, 49 k-points, with a search for the band edges over many further k-points): 16 s on 16 vCPUs (AMD EPYC).", "Together these used 32 vCPU-minutes."]}}